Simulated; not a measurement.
{"formula": "HfRh3B", "space_group": "Pm-3m", "property": "phonon spectrum", "method": {"name": "harmonic phonons by finite displacements in r²SCAN", "program": "The DFT code for the forces and phonopy 4.13 for the interpolation, with our own scripts for the force constants and sums", "known_error": "In our tests on crystals that r²SCAN makes metals without moments, the entropy at 298 K was typically 2% from the measured one and at worst 13% too low (13 crystals), the highest optical frequency at Γ, without any longitudinal shift, typically 4% and at worst 14% (14), and the zone's boundary wasn't tested."}, "notes": ["The force constants are from frozen waves at 5 distinct wavevectors, on a superlattice that is at least 11 Å across.", "The electrons are smeared by 0.15 eV, which weakens any anomaly that comes from the Fermi surface.", "The sums over the modes are given whether or not the crystal survives to each temperature, and leave out anharmonicity, thermal expansion and the electrons' part.", "The k-points can move a metal's low modes far: in our tests a denser mesh raised one by half in one metal, and made a large imaginary one real in another.", "An instability that the Fermi surface causes between the calculated wavevectors could be missed, as could a weak one to a uniform strain.", "The Debye temperature is that of a Debye spectrum with the same mean frequency, and can lie far from the usual one, which rests on the sound waves.", "The dispersion's lines are in the reciprocal axes of the conventional cell, and run from Γ up to the wave that doubles the primitive cell. A point with * is interpolated, which is least sure for the lowest branches, and can make a real mode imaginary.", "The values leave out spin–orbit coupling."], "caution": "Some of these results are doubtful; see the notes after them.", "structure": {"cell": {"a": 4.096}, "sites": [["Hf", "1a", 0, 0, 0], ["Rh", "3c", 0, 0.5, 0.5], ["B", "1b", 0.5, 0.5, 0.5]], "relaxed_in": "r²SCAN", "starting_structure": "a calculated one from the Materials Project"}, "values": {"has_imaginary_modes": false, "highest_frequency_cm-1": 703, "optical_frequencies_at_gamma_cm-1": [103, 103, 103, 127, 127, 127, 139, 139, 139, 563, 563, 563], "frequencies_at_zone_boundary_cm-1": {"M": [67, 100, 100, 100, 109, 109, 123, 123, 144, 177, 207, 287, 564, 686, 686], "R": [81, 81, 81, 83, 83, 83, 144, 144, 144, 217, 217, 316, 703, 703, 703], "X": [88, 88, 103, 103, 108, 108, 123, 130, 148, 148, 154, 251, 565, 565, 691]}, "dispersion_cm-1": {"(ζ, 0, 0)": {"ζ = 0": [0, 0, 0, 103, 103, 103, 127, 127, 127, 139, 139, 139, 563, 563, 563], "ζ = 1/8*": [29, 29, 57, 103, 103, 112, 126, 126, 126, 140, 140, 165, 564, 564, 582], "ζ = 1/4*": [55, 55, 97, 103, 103, 123, 123, 125, 131, 144, 144, 210, 565, 565, 629], "ζ = 3/8*": [77, 77, 103, 103, 115, 115, 122, 124, 147, 147, 147, 241, 566, 566, 673], "ζ = 1/2": [88, 88, 103, 103, 108, 108, 123, 130, 148, 148, 154, 251, 565, 565, 691]}, "(ζ, ζ, 0)": {"ζ = 0": [0, 0, 0, 103, 103, 103, 127, 127, 127, 139, 139, 139, 563, 563, 563], "ζ = 1/8*": [41, 44, 76, 103, 105, 118, 123, 126, 129, 141, 158, 172, 565, 578, 589], "ζ = 1/4*": [69, 76, 102, 106, 108, 116, 125, 127, 145, 151, 190, 228, 567, 619, 639], "ζ = 3/8*": [73, 96, 98, 108, 111, 115, 117, 123, 146, 171, 204, 271, 565, 666, 676], "ζ = 1/2": [67, 100, 100, 100, 109, 109, 123, 123, 144, 177, 207, 287, 564, 686, 686]}, "(ζ, ζ, ζ)": {"ζ = 0": [0, 0, 0, 103, 103, 103, 127, 127, 127, 139, 139, 139, 563, 563, 563], "ζ = 1/8*": [51, 51, 88, 105, 105, 120, 124, 129, 129, 159, 159, 178, 579, 579, 595], "ζ = 1/4": [77, 77, 102, 102, 102, 112, 133, 133, 157, 192, 192, 245, 622, 622, 652], "ζ = 3/8*": [82, 82, 87, 89, 89, 98, 140, 140, 154, 211, 211, 297, 676, 676, 691], "ζ = 1/2": [81, 81, 81, 83, 83, 83, 144, 144, 144, 217, 217, 316, 703, 703, 703]}}, "density_of_states": {"bin_width_cm-1": 40, "percent_of_modes": [0, 6, 34, 21, 9, 5, 4, 1, 0, 0, 0, 0, 0, 0, 7, 4, 5, 4]}, "mean_frequency_cm-1": 232, "mean_frequency_by_element_cm-1": {"Hf": 98, "Rh": 153, "B": 604}, "debye_temperature_of_the_mean_frequency_K": 446, "widest_gap_cm-1": 247, "branch_groups": [{"branches": 12, "range_cm-1": [0, 316], "kinetic_energy_percent": {"Rh": 74, "Hf": 25}}, {"branches": 3, "range_cm-1": [563, 703], "kinetic_energy_percent": {"B": 94}}], "zero_point_energy_meV_per_atom": 43.2, "vibrational_free_energy_meV_per_atom": {"50 K": 43, "100 K": 39, "200 K": 20, "298 K": -8, "600 K": -134, "1000 K": -359}, "vibrational_entropy_J_per_K_mol_atoms": {"50 K": 3.4, "100 K": 11.4, "200 K": 23.3, "298 K": 31.6, "600 K": 47.6, "1000 K": 60.0}, "isochoric_heat_capacity_J_per_K_mol_atoms": {"50 K": 7.8, "100 K": 14.8, "200 K": 19.5, "298 K": 21.6, "600 K": 23.9, "1000 K": 24.5}, "isochoric_specific_heat_at_298_K_J_per_g_K": 0.217, "mean_on_site_force_constant_N_per_m": {"Hf": 106, "Rh": 183, "B": 242}, "rms_displacement_along_one_axis_at_298_K_Å": {"Hf": 0.069, "Rh": 0.071, "B": 0.068}, "rms_displacement_along_one_axis_at_0_K_Å": {"Hf": 0.032, "Rh": 0.036, "B": 0.054}}, "ground_state": {"method": "r²SCAN", "program": "dft", "energy_above_hull_meV_per_atom": 43, "magnetic_order": "none"}, "notes_on_the_results": {"notes": ["The zone's boundary is listed only where a wave doubles the cell. The softest mode there has 100% of its kinetic energy on Rh. Rh moves furthest.", "It's calculated as a metal, without LO–TO splitting, so if the real crystal has a gap, the top of each band of modes may be too low.", "The remaining notes are on the crystal's structure and ground state.", "The ground state's bands, in r²SCAN, touch or overlap only slightly, and that functional can close a real gap."]}, "run_times": {"this_property": ["r²SCAN single point (5 atoms, 12×12×12 k-mesh): 15 s on 4 vCPUs (Intel Xeon).", "r²SCAN single point, 11 runs: from 17 s (5 atoms, 12×12×12 k-mesh) to 98 s (20 atoms, 432 k-points) on 16 vCPUs (AMD EPYC), summing to 7.4 min.", "phonopy, phonon spectrum and thermal properties from given force constants (5 atoms): 1 s on 4 vCPUs (AMD EPYC).", "phonopy, phonon density of states from given force constants (5 atoms): 2 s on 4 vCPUs (AMD EPYC).", "phonopy, phonon dispersion from given force constants (5 atoms): 1 s on 4 vCPUs (AMD EPYC).", "Together these used 2.0 vCPU-hours."]}}